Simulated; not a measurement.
{"formula": "La3Pt2Ga3", "space_group": "Cmcm", "property": "orbital make-up of the electronic states", "method": {"name": "r²SCAN, with Löwdin's projections of the states", "program": "our DFT code", "known_error": "In our tests on 61 crystals, our DFT code and VASP agreed within 0.05 eV on a centre and 1 point on a share nine times in ten, but another choice of orbitals often changes a share by 10 to 60% of itself, and typically moves a centre by 0.1 eV, or by 0.3 for an early metal's d and 0.7 for a metal's p."}, "notes": ["Our DFT code projects the states on free atoms' orbitals, made orthogonal by Löwdin's method, and our own script averages over energy, so counts and shares are approximate.", "A shell's centre is the mean energy of the middle 80% of its filled states, over all its element's atoms, and its marks are the means around their 10% and 90% points. Its count includes its share of the bonds, so a formally empty shell has one too.", "Energies are from the Fermi level, and states are counted down to −12 eV, or −17 for La 5d, Ga 4s and Ga 4p. A shell may have gaps between its marks, so its centre is a mean and needn't be a level. Weight in a distant band can pull a mark far out, and the centre too.", "Densities of states are of both spins, and are converged to about 5%, except beside narrow peaks and in dips. Those at the Fermi level are averaged over about 0.1 eV, so beside a steep edge they take in its tail.", "The rest of the states lies in shells that aren't named, such as most elements' outer s, or in no orbital, as between the atoms. Most metals' empty p shells aren't projected on, so their neighbours' counts and shares take in part of that weight.", "The d shell of La is wide enough to take in part of the neighbours' states, so its weight in the filled states and at the Fermi level can be too high.", "The f shell of La is empty in the free atom, so its count is mixed in from other states, and its weight in the filled states and at the Fermi level depends much on the projection.", "These states are calculated without spin–orbit coupling, which would split Pt 5d."], "caution": "The crystal's structure or ground state is in some doubt; see the notes after the results.", "values": {"filled_shells": {"La 5d": {"electrons_per_atom": 2.0, "centre_eV": -2.3, "lower_mark_eV": -6.1, "upper_mark_eV": -0.3}, "La 4f": {"electrons_per_atom": 0.2, "centre_eV": -1.74, "lower_mark_eV": -4.3, "upper_mark_eV": -0.2}, "Pt 5d": {"electrons_per_atom": 8.9, "centre_eV": -3.44, "lower_mark_eV": -4.4, "upper_mark_eV": -2.4}, "Ga 4s": {"electrons_per_atom": 1.2, "centre_eV": -6.33, "lower_mark_eV": -8.0, "upper_mark_eV": -2.1}, "Ga 4p": {"electrons_per_atom": 2.2, "centre_eV": -2.07, "lower_mark_eV": -5.1, "upper_mark_eV": -0.3}}, "states_at_the_fermi_level_per_eV_per_atom": 0.66, "mean_states_per_eV_per_atom_in_ranges_from_the_fermi_level": {"−1.5 to 0 eV": 0.64, "−0.3 to 0 eV": 0.79, "0 to 0.3 eV": 0.68, "0 to 1.5 eV": 0.71}, "shares_at_the_fermi_level_percent": {"La 5d": 40, "Ga 4p": 37, "Pt 5d": 9, "La 4f": 6, "Ga 4s": 2, "the rest": 7}, "states_at_the_fermi_level_per_eV_per_atom_of_its_element": {"La 5d": 0.71, "La 4f": 0.1, "Pt 5d": 0.23, "Ga 4s": 0.027, "Ga 4p": 0.65}}, "structure": {"cell": {"a": 4.317, "b": 11.356, "c": 15.96}, "sites": [["La", "4c", 0, 0.087, 0.25], ["La", "8f", 0, 0.3561, 0.093], ["Pt", "8f", 0, 0.3445, 0.6195], ["Ga", "4c", 0, 0.7995, 0.25], ["Ga", "8f", 0, 0.0761, 0.0536]], "relaxed_in": "r²SCAN", "starting_structure": "a calculated one from the Alexandria database"}, "ground_state": {"method": "r²SCAN", "program": "our DFT code", "energy_above_hull_meV_per_atom": 52, "magnetic_order": "none"}, "notes_on_the_results": {"notes": ["Within 1.5 eV of the Fermi level the density of states, per eV and atom and averaged over about 0.1 eV, is highest (0.88) at +0.70 eV. Within 1.5 eV of the Fermi level it is lowest (0.35) at −1.40 eV.", "The remaining notes are on the crystal's structure and ground state.", "The crystal's relaxation moved far from the starting structure."]}, "run_times": {"this_property": ["Our DFT code, r²SCAN single point with density of states (16 atoms, 243 k-points, 1,280-point k-mesh for the density of states): 1.9 min on 16 vCPUs (Intel Xeon)."]}}